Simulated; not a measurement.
{"material": "amorphous SiO₂/largely crystalline HfO₂ with an oxide layer of 50% Ce and 50% Y", "family": "dipole layers between amorphous silica and largely crystalline hafnia", "design": {"dopant": "Y", "codopant": "Ce", "share": 50}, "added_cations_1e14_per_cm2": {"Ce": 3.63, "Y": 3.63}, "method": "Learned potentials made this structure. NEP89 quenched the two films, and PET-MAD relaxed them, and then, with every mass set to 25 u, melted the middle of the stack at 5000 K, held it at 3200 K for 4.5 ps, cooled it to 1400 K in 9 ps and then to 100 K, and relaxed it. r²SCAN at 500 eV (PAW, Γ point, dipole correction) then relaxed it for up to 12 steps, towards 0.12 eV/Å. Atoms tagged 0 stayed where the potentials put them, and those tagged 2 moved as one body. The undoped stacks' and crystalline oxides' values were calculated beforehand in the DFT code, with the same PAW files. A threshold shift is the vacuum step of a blank, which is the same stack with a layer of HfO₂, less this stack's.", "check_against_measurements": "This method missed its check: for six elements, differences between mean shifts were 0.32 V off, where 0.25 was allowed and predicting no change gives 0.44. That supports a large change's direction, and not its size. The other quantities are unchecked. No measured shift was compared for Ce. Measured with Y alone, in other stacks: −0.14 V for 0.1 nm of its oxide, and −0.22 V for 0.7 nm (Zheng et al., IEEE Transactions on Electron Devices, 2022).", "limits": "There is no silicon channel, gate metal or fixed charge, and the layer was put at the interface by hand. The potentials have no explicit long-range electrostatics. PET-MAD's energies favour large dipoles more than r²SCAN's do, so it probably exaggerates differences between layers. The slab's free faces can set its gap. The melt's height is fixed by an assumed volume for each oxide, which the added thickness mostly repeats.", "note": "This is one small glass. Its step scatters from glass to glass by 0.6 to 1.2 V, depending on the layer, so only the mean of many is a prediction. A state's shares are as the DFT code divides it among the atoms, and another division would give other shares.", "zero_of_the_shifts": "The blank only adds HfO₂ to HfO₂, which should shift nothing, yet its vacuum step lies 0.26 ± 0.05 V from that of the stack with no layer, for an unknown cause. So the zero of these shifts is unsure by about that much, and those from the blank were mostly more negative than the measured ones.", "threshold_shift_of_all_cells_V": {"mean": -0.413, "standard_error": 0.062, "cells": 125, "mean_from_the_stack_with_no_layer": -0.145}, "r2SCAN": {"vacuum_step_hafnia_less_silica_eV": -0.849, "slab_gap_eV": 1.418, "highest_filled_state_shares": {"O": 0.95, "Si": 0.0, "Hf": 0.05, "Ce": 0.0, "Y": 0.0}, "lowest_empty_state_shares": {"O": 0.04, "Si": 0.0, "Hf": 0.0, "Ce": 0.95, "Y": 0.0}, "threshold_shift_V": 0.115, "largest_force_left_eV_per_angstrom": 0.355, "dopants": {"Ce": {"effective_coordination_number": 5.42, "oxygen_bond_angstrom": 2.244, "share_of_its_oxygens_on_Si": 0.18, "share_of_its_oxygens_on_Hf": 0.65}, "Y": {"effective_coordination_number": 5.43, "oxygen_bond_angstrom": 2.273, "share_of_its_oxygens_on_Si": 0.3, "share_of_its_oxygens_on_Hf": 0.6}}, "Si_O_Si_bridges": 45, "oxygens_on_one_Si": 6, "O_O_bonds": 0}, "structure_from_the_learned_potentials": {"cell_angstrom": [10.5, 10.5, 29.0], "elements": "O O Si O O O O O O O Si O O O Si Si O O Si Si O O Si Si O O Si O Si Si O Si Si Si Si Si O Si Si O Si O Si O O O O O Si O O O O O O Si O O O O O O O Si O O Si O O O O O O Hf Hf Hf O O O Hf O O O O O Hf O O O Hf Hf Hf O O O Hf O O O O O Hf O O O O O O O Hf O O O O Hf O Hf O O Hf Hf O O O Hf O O O O O Hf O Hf Hf Hf Hf O Hf O O O Hf O Hf O Ce Y Ce O Y O O O Ce O O O O Y O O O Y O Ce O", "tags": "1010001011010010111101101000001110001111111110101111000010000010000101112211222121112211111212222121121221212212111112122111222222211112111222211111111111111111111111", "positions_angstrom": [[8.378, 8.815, 9.848], [10.096, 2.97, 5.925], [1.1, 9.475, 11.064], [10.276, 7.886, 8.048], [8.275, 9.634, 7.404], [0.673, 5.413, 7.166], [8.259, 4.593, 10.287], [6.567, 9.819, 5.26], [1.202, 6.288, 9.612], [1.016, 0.246, 12.06], [7.968, 6.648, 6.274], [7.1, 4.15, 13.261], [10.433, 0.871, 7.469], [6.603, 4.826, 8.266], [6.263, 7.241, 11.99], [10.237, 1.318, 5.914], [4.791, 2.837, 13.052], [9.477, 2.192, 13.007], [8.606, 1.529, 11.782], [2.283, 5.518, 10.595], [8.426, 7.992, 5.418], [3.532, 1.893, 10.957], [6.22, 3.26, 12.265], [3.906, 7.888, 7.824], [3.619, 6.481, 10.572], [9.047, 0.356, 5.29], [1.273, 0.52, 8.3], [5.052, 3.951, 6.444], [8.095, 9.594, 5.792], [8.754, 8.41, 8.356], [5.837, 3.895, 10.813], [3.829, 8.064, 10.721], [3.134, 2.639, 9.557], [2.573, 0.771, 5.76], [4.541, 2.48, 6.895], [5.128, 10.182, 5.925], [5.118, 8.37, 11.652], [1.668, 0.753, 13.451], [8.754, 8.898, 11.412], [7.739, 7.948, 12.25], [6.742, 4.953, 9.914], [4.191, 0.577, 16.612], [3.519, 1.975, 12.553], [2.806, 4.176, 9.827], [2.153, 2.228, 18.315], [2.347, 10.496, 7.196], [7.028, 1.863, 12.062], [4.578, 6.407, 7.675], [9.504, 3.598, 9.957], [0.17, 4.002, 10.957], [6.439, 6.394, 10.6], [9.053, 2.043, 10.326], [7.896, 7.128, 7.843], [5.435, 1.147, 6.607], [3.135, 2.264, 6.099], [9.962, 4.317, 6.887], [9.748, 9.083, 18.377], [4.354, 2.448, 8.501], [2.32, 7.533, 7.585], [6.473, 6.124, 5.916], [8.878, 5.3, 6.164], [1.109, 0.936, 5.079], [4.084, 8.643, 9.238], [0.96, 6.769, 8.06], [9.624, 3.639, 8.334], [4.681, 8.892, 6.81], [5.628, 5.337, 7.067], [1.827, 1.885, 8.973], [3.78, 10.468, 5.001], [10.34, 8.518, 11.475], [5.097, 4.47, 15.471], [1.002, 9.973, 9.517], [5.751, 5.681, 21.989], [7.006, 2.179, 23.57], [0.478, 5.866, 16.252], [5.956, 2.142, 19.853], [8.474, 5.683, 22.175], [5.752, 2.18, 21.988], [5.714, 0.43, 23.945], [3.089, 7.411, 17.78], [5.712, 7.436, 23.944], [1.802, 0.379, 20.038], [6.564, 0.712, 15.24], [1.788, 4.008, 20.142], [0.459, 3.932, 23.936], [9.59, 7.432, 22.463], [4.705, 7.456, 20.446], [9.858, 5.754, 18.144], [1.684, 7.48, 16.29], [3.266, 0.474, 18.494], [8.541, 0.354, 18.631], [7.008, 9.178, 23.57], [7.178, 1.923, 18.187], [3.226, 2.182, 22.184], [5.754, 9.177, 21.987], [9.588, 3.932, 22.462], [0.46, 0.431, 23.937], [9.1, 0.233, 16.49], [8.476, 9.181, 22.176], [4.359, 5.764, 18.418], [6.962, 4.008, 19.838], [4.338, 7.434, 22.474], [4.547, 0.49, 20.14], [8.155, 7.43, 23.993], [2.9, 3.932, 23.996], [7.074, 0.323, 20.105], [5.712, 3.934, 23.945], [9.796, 0.407, 20.306], [8.153, 3.932, 23.989], [1.751, 9.18, 23.57], [9.661, 7.474, 16.161], [0.458, 7.432, 23.937], [7.071, 7.314, 19.484], [4.194, 7.497, 16.009], [5.774, 5.778, 19.863], [4.658, 2.541, 18.284], [0.706, 2.146, 19.853], [0.502, 5.676, 21.98], [1.869, 7.403, 19.552], [1.752, 5.679, 23.569], [7.007, 5.682, 23.57], [1.952, 9.466, 17.956], [7.388, 5.534, 17.443], [7.12, 9.355, 17.969], [9.589, 0.432, 22.464], [3.224, 9.184, 22.184], [2.899, 0.432, 23.999], [3.224, 5.683, 22.183], [0.498, 2.18, 21.982], [8.155, 0.43, 23.992], [4.34, 0.432, 22.476], [9.836, 2.056, 18.34], [8.191, 7.478, 17.614], [0.685, 9.091, 19.845], [5.92, 9.067, 19.796], [4.34, 3.934, 22.473], [9.97, 7.4, 20.412], [3.202, 4.008, 18.759], [4.51, 3.947, 20.375], [0.501, 9.177, 21.982], [8.472, 2.181, 22.176], [1.753, 2.181, 23.568], [2.898, 7.432, 23.998], [0.588, 5.754, 19.812], [4.489, 8.993, 18.304], [8.493, 3.864, 18.315], [3.757, 5.936, 14.512], [7.265, 5.398, 15.057], [7.05, 7.576, 15.965], [5.589, 9.23, 16.258], [8.626, 10.413, 11.968], [7.587, 3.198, 15.942], [1.99, 2.425, 13.161], [5.422, 2.339, 16.14], [1.768, 5.071, 14.891], [5.744, 6.499, 13.336], [2.492, 8.726, 11.359], [1.886, 5.378, 17.857], [0.48, 4.195, 13.139], [3.327, 0.526, 13.319], [0.863, 0.319, 14.738], [9.797, 3.956, 20.254], [0.396, 9.308, 16.371], [9.58, 4.938, 14.958], [8.586, 1.508, 15.003], [2.042, 5.392, 12.19]]}, "structure_after_r2SCAN": {"cell_angstrom": [10.5, 10.5, 29.0], "elements": "O O Si O O O O O O O Si O O O Si Si O O Si Si O O Si Si O O Si O Si Si O Si Si Si Si Si O Si Si O Si O Si O O O O O Si O O O O O O Si O O O O O O O Si O O Si O O O O O O Hf Hf Hf O O O Hf O O O O O Hf O O O Hf Hf Hf O O O Hf O O O O O Hf O O O O O O O Hf O O O O Hf O Hf O O Hf Hf O O O Hf O O O O O Hf O Hf Hf Hf Hf O Hf O O O Hf O Hf O Ce Y Ce O Y O O O Ce O O O O Y O O O Y O Ce O", "tags": "1010001011010010111101101000001110001111111110101111000010000010000101112211222121112211111212222121121221212212111112122111222222211112111222211111111111111111111111", "positions_angstrom": [[8.386, 8.812, 9.845], [10.096, 2.97, 5.925], [1.096, 9.464, 11.03], [10.276, 7.886, 8.048], [8.275, 9.634, 7.404], [0.673, 5.413, 7.166], [8.283, 4.593, 10.292], [6.567, 9.819, 5.26], [1.207, 6.308, 9.614], [1.078, 0.275, 11.968], [7.968, 6.648, 6.274], [7.099, 4.22, 13.235], [10.433, 0.871, 7.469], [6.603, 4.826, 8.266], [6.242, 7.3, 11.852], [10.237, 1.318, 5.914], [4.846, 2.84, 12.976], [9.485, 2.173, 12.968], [8.605, 1.508, 11.759], [2.316, 5.546, 10.553], [8.426, 7.992, 5.418], [3.597, 1.892, 10.865], [6.274, 3.318, 12.218], [3.906, 7.888, 7.824], [3.65, 6.523, 10.537], [9.047, 0.356, 5.29], [1.273, 0.52, 8.3], [5.052, 3.951, 6.444], [8.095, 9.594, 5.792], [8.754, 8.41, 8.356], [5.839, 3.959, 10.785], [3.826, 8.114, 10.673], [3.124, 2.656, 9.517], [2.573, 0.771, 5.76], [4.541, 2.48, 6.895], [5.128, 10.182, 5.925], [5.157, 8.482, 11.516], [1.841, 0.68, 13.333], [8.751, 8.896, 11.405], [7.716, 7.947, 12.229], [6.774, 4.975, 9.889], [4.009, 0.666, 16.145], [3.631, 1.939, 12.44], [2.824, 4.198, 9.8], [1.993, 2.304, 17.861], [2.347, 10.496, 7.196], [7.048, 1.914, 11.987], [4.578, 6.407, 7.675], [9.506, 3.572, 9.94], [0.22, 3.968, 10.882], [6.477, 6.454, 10.486], [9.076, 2.019, 10.304], [7.896, 7.128, 7.843], [5.435, 1.147, 6.607], [3.135, 2.264, 6.099], [9.962, 4.317, 6.887], [9.604, 9.11, 17.906], [4.354, 2.448, 8.501], [2.32, 7.533, 7.585], [6.473, 6.124, 5.916], [8.878, 5.3, 6.164], [1.109, 0.936, 5.079], [4.033, 8.708, 9.202], [0.96, 6.769, 8.06], [9.624, 3.639, 8.334], [4.681, 8.892, 6.81], [5.628, 5.337, 7.067], [1.808, 1.892, 8.976], [3.78, 10.468, 5.001], [10.341, 8.525, 11.501], [4.61, 4.739, 15.104], [1.002, 9.937, 9.484], [5.616, 5.77, 21.506], [6.87, 2.268, 23.087], [0.285, 5.762, 16.01], [5.827, 2.213, 19.406], [8.339, 5.772, 21.692], [5.616, 2.269, 21.505], [5.578, 0.52, 23.462], [3.051, 7.625, 17.378], [5.577, 7.525, 23.461], [1.674, 0.455, 19.575], [6.511, 1.038, 14.989], [1.684, 4.026, 19.805], [0.324, 4.021, 23.454], [9.455, 7.521, 21.98], [4.543, 7.547, 19.911], [9.528, 5.928, 17.831], [1.648, 7.377, 15.88], [3.104, 0.566, 18.065], [8.42, 0.45, 18.179], [6.872, 9.267, 23.087], [7.081, 1.993, 17.756], [3.091, 2.272, 21.701], [5.619, 9.266, 21.504], [9.453, 4.021, 21.979], [0.324, 0.52, 23.454], [9.049, 0.363, 16.032], [8.34, 9.27, 21.693], [4.075, 5.86, 17.935], [6.837, 4.044, 19.49], [4.203, 7.524, 21.992], [4.406, 0.584, 19.693], [8.02, 7.519, 23.51], [2.765, 4.021, 23.514], [6.96, 0.437, 19.691], [5.577, 4.023, 23.462], [9.682, 0.484, 19.807], [8.018, 4.021, 23.506], [1.615, 9.27, 23.087], [9.504, 7.343, 15.733], [0.323, 7.521, 23.454], [6.978, 7.526, 19.22], [4.152, 7.726, 15.571], [5.652, 5.882, 19.309], [4.491, 2.597, 17.851], [0.554, 2.233, 19.379], [0.366, 5.765, 21.498], [1.715, 7.441, 19.032], [1.617, 5.768, 23.086], [6.872, 5.771, 23.087], [1.812, 9.515, 17.504], [6.912, 5.776, 17.448], [7.013, 9.473, 17.568], [9.454, 0.522, 21.981], [3.088, 9.273, 21.701], [2.764, 0.521, 23.516], [3.089, 5.772, 21.7], [0.363, 2.269, 21.499], [8.02, 0.519, 23.509], [4.204, 0.522, 21.992], [9.665, 2.189, 17.851], [8.081, 7.574, 17.385], [0.564, 9.146, 19.378], [5.8, 9.196, 19.387], [4.205, 4.023, 21.99], [9.846, 7.502, 19.941], [3.02, 4.067, 18.364], [4.399, 4.082, 19.882], [0.365, 9.266, 21.499], [8.336, 2.27, 21.693], [1.617, 2.27, 23.086], [2.763, 7.521, 23.514], [0.427, 5.801, 19.397], [4.387, 9.171, 17.839], [8.282, 3.997, 17.95], [3.261, 6.213, 14.151], [6.574, 5.67, 14.97], [6.955, 7.706, 15.68], [5.524, 9.431, 15.832], [8.608, 10.404, 11.932], [7.025, 3.602, 15.833], [2.13, 2.365, 13.109], [5.111, 2.447, 15.695], [1.551, 5.046, 14.626], [5.551, 6.548, 13.108], [2.478, 8.695, 11.368], [1.465, 5.207, 17.564], [0.502, 4.009, 13.029], [3.489, 0.456, 13.123], [1.141, 0.19, 14.626], [9.676, 4.029, 19.778], [0.232, 9.214, 15.927], [9.642, 4.17, 15.219], [8.529, 2.1, 15.05], [2.062, 5.424, 12.145]]}, "run_times": ["melt and quench of 2 cells with the learned potential PET-MAD, 64 runs (166 atoms): 2,122 to 6,489 s each on 4 vCPUs (AMD EPYC, Intel Xeon).", "r²SCAN relaxation, 128 runs (166 atoms): 437 to 18,633 s each on 16 vCPUs (AMD EPYC, Intel Xeon).", "HSE06 single point, 4 runs (166 atoms): 492 to 839 s each on 16 vCPUs (AMD EPYC)."]}